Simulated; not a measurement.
{"formula": "Ti3Fe2Ag", "space_group": "P4/mmm", "property": "altermagnetism and spin splitting", "method": {"name": "r²SCAN", "program": "dft", "known_error": "Its classing of a given order agreed with a second analysis for all 137 antiferromagnets in our tests, so it is as sure as the calculated order and structure."}, "notes": ["The remaining notes are on the crystal's structure and ground state.", "r²SCAN puts the magnetic metals Cr, Fe and Co too low in energy beside many of their compounds, so one that has been made can seem unstable, most of all where that element is among its competing phases.", "r²SCAN can give a metal moments that are too large, or that the real one lacks, and can choose the wrong order."], "structure": {"cell": {"a": 2.998, "c": 9.814}, "sites": [["Ti", "1a", 0, 0, 0], ["Ti", "2g", 0, 0, 0.2981], ["Fe", "2h", 0.5, 0.5, 0.1562], ["Ag", "1d", 0.5, 0.5, 0.5]], "relaxed_in": "r²SCAN", "starting_structure": "a guess, made by putting other elements into a known structure and scaling its cell"}, "values": {"is_altermagnet": false, "largest_spin_moment_within_a_sphere_μB": 1.7}, "ground_state": {"method": "r²SCAN", "program": "dft", "energy_above_hull_meV_per_atom": 51, "magnetic_order": "antiferromagnetic"}, "notes_on_the_results": {"notes": ["In the calculated order, spins are parallel out to 6.70 Å, and opposed in 1/5 of the Fe–Fe pairs at 6.74 Å and in 1/3 at 7.38 Å. The real crystal's pattern can be another.", "It isn't an altermagnet, since a translation takes one spin's atoms to the other's, which makes the two spins' bands the same at every k-point. None of the orders that were searched is one."]}}